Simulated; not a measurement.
{"formula": "Bi2Fe2O7", "space_group": "Fd-3m", "property": "plasma frequency and Fermi velocity", "method": {"name": "r²SCAN+U (U = 2.5 eV on Fe)", "program": "The DFT code and BoltzTraP2 26.3.1", "known_error": "In our tests on 28 metals, its plasma frequencies missed the measured ones by 13% in the median and were mostly too high, most of all in the magnets Fe and FeSn, at 1.7 and 2.6 times the measured."}, "notes": ["BoltzTraP2 interpolated the bands from 1240 irreducible k-points. The sums over the Fermi surface are at 300 K, without spin–orbit coupling. The plasma frequency is Drude's, unscreened. All electrons are taken to have one mean free path λ, which isn't calculated. Correlations that make electrons heavier are left out.", "These figures depend on the U, and this method can leave a real Mott insulator metallic.", "These are the figures of the magnetic order that is given, and can change much with that order.", "The remaining notes are on the crystal's structure and ground state.", "r²SCAN+U can choose the wrong magnetic order, or give one to a crystal that really has none."], "caution": "The crystal's structure or ground state is in some doubt; see the notes after the results.", "structure": {"origin_choice": 2, "cell": {"a": 10.253}, "sites": [["Bi", "16c", 0, 0, 0], ["Fe", "16d", 0.5, 0.5, 0.5], ["O", "8a", 0.125, 0.125, 0.125], ["O", "48f", 0.4251, 0.125, 0.125]], "relaxed_in": "r²SCAN+U (U = 2.5 eV on Fe)", "starting_structure": "a guess, made by putting other elements into another crystal's structure, and relaxing or resizing it with learned potentials"}, "values": {"plasma_frequency_eV": 1.82, "rms_fermi_velocity_1e5_m_per_s": 2.25, "resistivity_times_mean_free_path_1e-16_ohm_m2": 40.5, "spin_polarisation_of_current_percent": 100}, "ground_state": {"method": "r²SCAN+U", "program": "dft", "energy_above_hull_meV_per_atom": 138, "magnetic_order": "ferromagnetic", "kind_of_order_is_decided_in_this_method": false}, "notes_on_the_results": {"notes": ["The mean plasma frequency is 1.82 eV for the majority spin and 0.00 eV for the minority spin, which add in squares. In these sums the two spins have 0.31 and 0.00 states per eV and atom. With one relaxation time, the current's spin polarisation is 100%, in favour of the majority spin.", "The remaining notes are on the crystal's structure and ground state.", "The magnetic order is undecided, since the lowest states are too close to rank with confidence.", "The Fe ions lie on a symmetry axis and, by a rough count from the net moment, may have their d level partly filled. Uniform strains that split it led to no clearly lower state, but no run started from a Jahn–Teller distortion that alternates from ion to ion. So r²SCAN+U could have missed a gap that needs such a distortion, or an order of the orbitals or charges.", "The crystal comes out as a metal with its U, which suits insulators: a U favours moments, and an order of charges or orbitals that would open a gap can be missed."]}, "run_times": {"this_property": ["r²SCAN+U single point with band energies, 15 runs (22 atoms, 8×8×8 k-mesh, spin-polarised): from 18 s (bands at 20 k-points) to 76 s (bands at 320 k-points) on 16 vCPUs, summing to 11 min.", "BoltzTraP2, band interpolation and Boltzmann transport, 6 runs (22 atoms, 11 bands): from 4 s (20 irreducible k-points) to 32 s (1,240 irreducible k-points) on 4 vCPUs (Intel Xeon), summing to 60 s.", "Together these used 3.1 vCPU-hours."]}}